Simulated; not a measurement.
{"formula": "WO3", "space_group": "Pnma", "property": "band gap", "method": {"name": "HSE06, without phonons or spin–orbit coupling, but for the values that name the coupling", "program": "dft", "known_error": "In our tests on 25 oxides of early transition metals to which it gave 2 to 4 eV, HSE06 missed the measured gap, mostly an edge of absorption, by 0.4 eV on average, and was usually too wide."}, "notes": ["HSE06's band edges were sought on its k-mesh, at points where the ground state's bands lie at or near their edges, and where its own levels pointed to a narrower gap. So a place that symmetry doesn't fix is usually taken from those bands, and is only rough.", "The change that spin–orbit coupling makes to the gap is from HSE06 made self-consistent with it.", "Coordinates of k are in the reciprocal axes of the conventional cell."], "caution": "The crystal's structure or ground state is in some doubt; see the notes after the results.", "structure": {"cell": {"a": 5.334, "b": 7.464, "c": 5.241}, "sites": [["W", "4a", 0, 0, 0], ["O", "4c", 0.0076, 0.25, 0.0678], ["O", "8d", 0.2207, 0.0341, 0.7195]], "relaxed_in": "r²SCAN", "starting_structure": "a calculated one from the Materials Project"}, "values": {"band_gap_eV": 2.09, "gap_type": "indirect, but nearly direct", "valence_top_at": "near k = (0, 0.33, 0)", "conduction_bottom_at": "Γ", "least_direct_gap_eV": 2.1, "least_direct_gap_at": "Γ", "band_gap_with_spin_orbit_eV": 1.95, "least_direct_gap_with_spin_orbit_eV": 1.96}, "measured": ["Measured on WO3 (P21/c): band gap 2.7 eV (n-type).", "Measured on WO3 (P21/c): band gap 2.7 eV.", "Measured on WO3 (phase not stated): band gap 2.8 eV (orthorhombic).", "Measured on WO3 (P21/c): smallest direct gap 3.5 eV (direct optical gap, photoelectrochemical)."], "ground_state": {"method": "r²SCAN", "program": "dft", "energy_above_hull_meV_per_atom": 40, "band_gap_eV": 1.29, "band_gap_with_spin_orbit_eV": 1.17, "magnetic_order": "none"}, "notes_on_the_results": {"notes": ["At their nearest, the two edges' k-points lie 0.28 Å⁻¹ apart.", "The remaining notes are on the crystal's structure and ground state.", "The crystal lies 40 meV per atom above another structure of this formula, a measured one (COD 2106293) in space group P-1."]}, "run_times": {"this_property": ["HSE06 single point with band energies, 3 runs (16 atoms): from 11 s (24 k-points, bands at 1 k-point) to 34 s (90 k-points, bands at 8 k-points) on 16 vCPUs (AMD EPYC), summing to 71 s.", "HSE06+SOC single point with band energies (16 atoms, 24 k-points, bands at 1 k-point): 75 s on 16 vCPUs (AMD EPYC).", "Together these used 39 vCPU-minutes."]}}